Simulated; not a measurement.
{"formula": "Zr4BS3", "space_group": "Cmmm", "property": "Bader charges", "method": {"name": "r²SCAN, with Bader's analysis of the density", "program": "our DFT code", "known_error": "In our tests on over 100 crystals, our DFT code's and VASP's mean charges of an element differed by 0.01 e in the median, and by about 0.3 e at most, in perchlorates, where our DFT code's match a calculation with all the electrons."}, "notes": ["Sites are numbered by element in the order of the structure's list, and are given only where an element's atoms differ by 0.05 e or more.", "A Bader charge is not an oxidation state: in a salt it's usually smaller, and in an alloy it also counts how the atoms share the space.", "Our own script averages the atoms' charges, and gives any maximum of the density on a bond between two like atoms of a non-metal or metalloid to those atoms.", "Electrons between the atoms, as in an electride, count as an atom's unless the density has a maximum there."], "structure": {"cell": {"a": 7.438, "b": 10.417, "c": 3.603}, "sites": [["Zr", "4g", 0.2856, 0, 0], ["Zr", "4j", 0, 0.2776, 0.5], ["B", "2c", 0.5, 0, 0.5], ["S", "2d", 0, 0, 0.5], ["S", "4e", 0.25, 0.25, 0]], "relaxed_in": "r²SCAN", "starting_structure": "a calculated one from the Alexandria database"}, "values": {"mean_charges_e": {"Zr": 1.66, "B": -2.19, "S": -1.49}, "charges_of_unlike_sites_e": {"S1": -1.4, "S2": -1.54}, "mean_basin_volumes_Å3": {"Zr": 13.9, "B": 16.8, "S": 22.4}}, "ground_state": {"method": "r²SCAN", "program": "our DFT code", "energy_above_hull_meV_per_atom": 70, "magnetic_order": "none"}, "run_times": {"this_property": ["Our DFT code, r²SCAN single point with Bader charges (8 atoms, 660 k-points): 28 s on 4 vCPUs (Intel Xeon)."]}}